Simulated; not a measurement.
{"formula": "Bi3(TeO6)(BO3)", "space_group": "P6_3", "property": "point defect", "of": {"defect": "F on O's site", "site": ["O", "6c", 0.2141, 0.7538, 0.3395]}, "method": {"name": "HSE06 supercell at one k-point, with the atoms held where r²SCAN left them after a search in PBEsol, and corrected for its size", "program": "VASP 6.6.1, with our DFT code for the band gap and the permittivities, and pydefect 0.10.1 for the correction", "known_error": "Twenty donors' levels were 0.13 eV from measured ones on average, but the eight deeper than 0.1 eV were 0.3 off and the worst 1.2."}, "notes": ["Only the nearest neighbours are listed, so longer bonds may be left out.", "In such a compound of Bi, HSE06's gap may be too wide as well as too narrow, and the levels' depths err with it.", "The remaining notes are on the crystal's structure and ground state.", "With spin–orbit coupling a gap in r²SCAN is usually too narrow, so it needn't be nearer the real one than the gap without."], "structure": {"cell": {"a": 8.798, "c": 5.87}, "sites": [["Bi", "6c", 0.0491, 0.3466, 0], ["B", "2a", 0, 0, 0.1851], ["Te", "2b", "1/3", "2/3", 0.5275], ["O", "6c", 0.079, 0.1799, 0.6798], ["O", "6c", 0.1249, 0.5842, 0.7161], ["O", "6c", 0.2141, 0.7538, 0.3395]], "relaxed_in": "r²SCAN", "starting_structure": "a measured one from the Crystallography Open Database"}, "values": {"host_band_gap_eV": 4.03, "stable_charges": [1, -1], "transition_levels": [{"charges": "+1/-1", "above_valence_band_eV": 2.59, "below_conduction_band_eV": 1.44}]}, "ground_state": {"method": "r²SCAN", "program": "our DFT code", "energy_above_hull_meV_per_atom": 0, "magnetic_order": "none"}, "notes_on_the_results": {"notes": ["Charges from +1 to −1 were calculated, in a supercell of 84 atoms whose images lie 10.6 Å apart. There, at one mean-value k-point, away from Γ, VASP relaxed 13 defect structures with PBEsol, and then, with r²SCAN, the best at each charge that the defect held. A relaxation stops, often at its first step in the second functional, once it is predicted to gain under 4 meV more in the first or 8 meV in the second, and that gain is counted. One that runs out of steps may have up to 50 meV left. The size correction (after Kumagai and Oba) uses a static permittivity of 18 to 44 by axis. Of three sites it is on the one that is lowest at a charge of +1, by 0.06 and 0.39 eV in PBEsol. Its other charges were started only there, and on another site its levels may differ.", "VASP then ran HSE06 on three of the defect's structures and on the perfect cell, with the atoms held. Those are the states that were stable in r²SCAN or might become so, and the hybrid hasn't tested any other charge. The valence-band top is the perfect cell's highest level, moved by r²SCAN's step from its k-point to the true top, and the gap of 4.0 eV is HSE06's by our DFT code. These values leave out spin–orbit coupling, which narrows the ground state's gap by 0.45 eV.", "As the Fermi level rises through the gap, the defect's charge goes from +1 to −1. (+1/−1) lies 2.59 eV above the valence-band top and 1.44 eV below the conduction-band bottom. It takes more than one electron at once (negative U), and there the charge 0 lies 0.41 eV higher.", "Counting from the valence-band top, the study from r²SCAN's energies, in the same gap, has (+1/−1) at 2.57 eV.", "At a charge of +1, it has 1 Te at 2.05 Å and 2 Bi at 2.47 to 2.58 Å, where O had 1 Te at 1.93 Å and 2 Bi at 2.23 to 2.50 Å. At a charge of −1, it has 2 Bi at 2.31 to 2.40 Å, 2 O at 2.62 to 2.71 Å and 1 Te at 2.63 Å, where O had 1 Te at 1.93 Å and 2 Bi at 2.23 to 2.50 Å, and lies 0.8 Å off the site.", "The remaining notes are on the crystal's structure and ground state.", "Without spin–orbit coupling, a wide gap in r²SCAN of an oxide of Bi is typically within about 10% of the measured edge of absorption."]}, "run_times": {"this_property": ["Our DFT code, HSE06 single point with band energies (28 atoms, 36 k-points, bands at 4 k-points): 3.6 min on 16 vCPUs (AMD EPYC).", "Our DFT code, r²SCAN single point with band energies (28 atoms, 80 k-points, bands at 4 k-points): 34 s on 4 vCPUs (AMD EPYC).", "Our DFT code, r²SCAN DFPT Γ-point phonons, permittivity and Born charges with their ground state (28 atoms, 36 k-points, further k-points of its own for the field's response): 1.8 min on 16 vCPUs (AMD EPYC).", "pydefect, finite-size charge corrections, 14 runs: 2 to 5 s each on 4 vCPUs, summing to 44 s.", "Its runs, timed or not, include those on the perfect crystal, and the semilocal search for the defect's structures."]}}